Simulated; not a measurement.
{"material": "amorphous B₀.₇Ga₀.₃O₁.₂₉N₀.₁₄ on GaAs", "family": "amorphous insulators on silicon, germanium and other cubic channels", "design": {"channel": "GaAs", "host": "B", "guest": "Ga", "share": 0.3, "nitrogen": 0.1}, "what": "one periodic stack of amorphous B₀.₇Ga₀.₃O₁.₂₉N₀.₁₄ and GaAs(001), with two interfaces", "formula": "Ga69As40B48N11O99", "method": "A stack is periodic, with two abrupt interfaces on GaAs(001), and has no native oxide, interlayer, hydrogen or fixed charge. Both of the channel's faces end in Ga. The insulator has just enough extra anions to take the electrons of the faces' cut bonds. The insulator was melted and quenched between the faces by the learned potential PET-MAD, with every mass set to 25 u, under restraints that keep the channel whole, its back bonds free of anions, the anions apart and the film unpolarised. Then r²SCAN relaxed it for up to about eight steps at one k-point, with the channel's inner planes held, and lined up the two sides by the potentials at their atoms. The insulator's edges are medians over 6 cells of the glass alone, which PET-MAD quenched and r²SCAN relaxed. They are from PBE0 with 1/ε∞ of exact exchange, in one snapshot of PET-MAD's zero-point and 300 K vibrations. The channel's edges are HSE06's at r²SCAN's lattice, with the valence edge raised as spin–orbit coupling raises r²SCAN's. The code is our DFT code, but for the channel's lattice and spin–orbit shift and the glass's ε∞, which are VASP's.", "check_against_measurements": {"summary": "This method failed its check, against internal photoemission from one group on 12 channels and photoemission from seven groups on silicon. Between channels, a change in the insulator's conduction edge over the channel's valence edge was 0.68 eV off (root mean square), where 0.5 was allowed and predicting no change gives 0.70. A change of insulator was 0.69 eV off for electrons, against 0.64, and 0.87 for holes, against 0.92. Without silica, both were about twice as far off as predicting no change. Against internal photoemission, the conduction edges of insulators other than silica lay 0.5 eV too low on silicon, on average, and 0.5 eV too high on germanium. Barriers for holes were 0.7 eV too high on average, and Al₂O₃'s and HfO₂'s on silicon 0.9 to 2.3 eV too high. Nine of the alloy channels weren't compared, SiGe among them. The channel's gap, which the barrier for electrons subtracts, is unchecked, as are the density, the permittivity and the bonds.", "properties": {}}, "caveats": ["The potential feels no long-range field, and it sets where the ions near the interface end up, and so the interface's dipole. Melting eight pairs again in r²SCAN moved their mean barriers by up to 0.7 eV, and the standard errors leave that out.", "A stack has a gap if r²SCAN gives it over 0.3 eV at its one k-point. The others are averaged in, and the mean is unsound if they are the majority.", "By our own rule, a cell is partly crystallised if its cations' strongest Bragg peak is over half a perfect crystal's. Glassy ones have 0.15 to 0.4 of it, and some lie between.", "The hybrid's gaps of these glasses can miss those of real films by about 2 eV either way. Silica's is 9.9 eV against a measured 8.9 (Afanas'ev and Stesmans, 2000)."], "this_stack": {"electron_barrier_ev": 1.935, "hole_barrier_ev": 3.993, "r2scan_gap_at_one_k_point_ev": 1.205}, "mean_of_all_stacks": {"electron_barrier_ev": 2.097, "hole_barrier_ev": 3.828, "percent_with_a_gap": 80.0}, "partly_crystallised": false, "strongest_bragg_peak_of_the_cations": 0.146, "mean_atom_of_the_channel_faces": {"bonds_to_insulator_anions": 2.062, "bonds_to_insulator_cations": 0.125, "bonds_along_the_face": 0.0, "share_with_under_four_bonds": 0.062}, "largest_force_left_ev_angstrom": 0.123, "quench_ps": 14.4, "structure_from_learned_potential": {"lattice_angstrom": [[11.336, 0.0, 0.0], [0.0, 11.336, 0.0], [0.0, 0.0, 34.199]], "sites_fractional": [["Ga", 0.9792, 0.9904, 0.4125], ["Ga", 0.2541, 0.2686, 0.4154], ["Ga", 0.9899, 0.4848, 0.4107], ["Ga", 0.2716, 0.7746, 0.4172], ["Ga", 0.5193, 0.9996, 0.4236], ["Ga", 0.7488, 0.2658, 0.4055], ["Ga", 0.4654, 0.4936, 0.421], ["Ga", 0.7835, 0.7574, 0.4131], ["As", 0.125, 0.3718, 0.3701], ["As", 0.379, 0.1218, 0.3802], ["As", 0.1241, 0.8751, 0.3751], ["As", 0.3702, 0.6282, 0.3744], ["As", 0.6111, 0.3926, 0.374], ["As", 0.8661, 0.1226, 0.3696], ["As", 0.6283, 0.8698, 0.3771], ["As", 0.8859, 0.6261, 0.369], ["Ga", 0.9987, 0.2454, 0.3307], ["Ga", 0.2518, 0.0038, 0.3347], ["Ga", 0.0079, 0.7531, 0.3304], ["Ga", 0.2497, 0.5018, 0.3313], ["Ga", 0.4963, 0.2489, 0.3344], ["Ga", 0.7427, 0.9951, 0.3313], ["Ga", 0.5021, 0.7483, 0.3333], ["Ga", 0.7484, 0.5039, 0.3315], ["As", 0.125, 0.125, 0.2901], ["As", 0.375, 0.375, 0.2901], ["As", 0.125, 0.625, 0.2901], ["As", 0.375, 0.875, 0.2901], ["As", 0.625, 0.125, 0.2901], ["As", 0.875, 0.375, 0.2901], ["As", 0.625, 0.625, 0.2901], ["As", 0.875, 0.875, 0.2901], ["Ga", 0.0, 0.0, 0.2486], ["Ga", 0.25, 0.25, 0.2486], ["Ga", 0.0, 0.5, 0.2486], ["Ga", 0.25, 0.75, 0.2486], ["Ga", 0.5, 0.0, 0.2486], ["Ga", 0.75, 0.25, 0.2486], ["Ga", 0.5, 0.5, 0.2486], ["Ga", 0.75, 0.75, 0.2486], ["As", 0.125, 0.375, 0.2072], ["As", 0.375, 0.125, 0.2072], ["As", 0.125, 0.875, 0.2072], ["As", 0.375, 0.625, 0.2072], ["As", 0.625, 0.375, 0.2072], ["As", 0.875, 0.125, 0.2072], ["As", 0.625, 0.875, 0.2072], ["As", 0.875, 0.625, 0.2072], ["Ga", 0.0, 0.25, 0.1657], ["Ga", 0.25, 0.0, 0.1657], ["Ga", 0.0, 0.75, 0.1657], ["Ga", 0.25, 0.5, 0.1657], ["Ga", 0.5, 0.25, 0.1657], ["Ga", 0.75, 0.0, 0.1657], ["Ga", 0.5, 0.75, 0.1657], ["Ga", 0.75, 0.5, 0.1657], ["As", 0.125, 0.125, 0.1243], ["As", 0.375, 0.375, 0.1243], ["As", 0.125, 0.625, 0.1243], ["As", 0.375, 0.875, 0.1243], ["As", 0.625, 0.125, 0.1243], ["As", 0.875, 0.375, 0.1243], ["As", 0.625, 0.625, 0.1243], ["As", 0.875, 0.875, 0.1243], ["Ga", 0.0022, 0.9949, 0.0842], ["Ga", 0.2507, 0.2517, 0.0841], ["Ga", 0.0055, 0.4985, 0.0837], ["Ga", 0.245, 0.757, 0.0838], ["Ga", 0.5023, 0.9947, 0.0811], ["Ga", 0.7423, 0.2557, 0.0857], ["Ga", 0.5031, 0.5021, 0.0836], ["Ga", 0.7485, 0.7473, 0.0807], ["As", 0.1427, 0.3855, 0.0437], ["As", 0.3752, 0.1306, 0.0405], ["As", 0.1161, 0.869, 0.0381], ["As", 0.3787, 0.6355, 0.0482], ["As", 0.6338, 0.383, 0.0395], ["As", 0.8682, 0.1245, 0.0504], ["As", 0.6228, 0.8685, 0.0369], ["As", 0.8841, 0.6192, 0.0401], ["Ga", 0.9912, 0.2612, 0.0171], ["Ga", 0.2165, 0.0298, 0.0061], ["Ga", 0.0303, 0.706, 0.995], ["Ga", 0.2674, 0.5273, 0.0015], ["Ga", 0.5127, 0.2505, 0.0016], ["Ga", 0.7437, 0.019, 0.0057], ["Ga", 0.4843, 0.7406, 0.9979], ["Ga", 0.8145, 0.4508, 0.0023], ["B", 0.1782, 0.8392, 0.7758], ["B", 0.6819, 0.7199, 0.6917], ["O", 0.1735, 0.5861, 0.7299], ["O", 0.6057, 0.7935, 0.9066], ["O", 0.8563, 0.4418, 0.7006], ["O", 0.7372, 0.6592, 0.7658], ["O", 0.2056, 0.0775, 0.9486], ["B", 0.6865, 0.1608, 0.4657], ["Ga", 0.755, 0.7524, 0.531], ["B", 0.1171, 0.161, 0.9564], ["B", 0.361, 0.0798, 0.8513], ["N", 0.5794, 0.4388, 0.7924], ["O", 0.6808, 0.1164, 0.9203], ["Ga", 0.6454, 0.3161, 0.5917], ["O", 0.0763, 0.1105, 0.5207], ["Ga", 0.3013, 0.3405, 0.4909], ["O", 0.6604, 0.3683, 0.7076], ["B", 0.9267, 0.7336, 0.9164], ["B", 0.4879, 0.531, 0.9535], ["O", 0.9283, 0.7381, 0.9559], ["Ga", 0.0871, 0.5527, 0.6797], ["O", 0.0459, 0.4952, 0.849], ["Ga", 0.0198, 0.7873, 0.8417], ["B", 0.9609, 0.5938, 0.5518], ["N", 0.2563, 0.5277, 0.5835], ["O", 0.6994, 0.0986, 0.4983], ["B", 0.7194, 0.8252, 0.9005], ["O", 0.5082, 0.3275, 0.5666], ["O", 0.2604, 0.3361, 0.6178], ["N", 0.9161, 0.3474, 0.976], ["O", 0.3267, 0.6523, 0.9162], ["Ga", 0.8923, 0.1645, 0.7601], ["O", 0.3428, 0.9847, 0.5212], ["B", 0.1013, 0.2691, 0.7767], ["B", 0.8003, 0.6857, 0.8571], ["B", 0.0124, 0.7917, 0.5294], ["Ga", 0.046, 0.1974, 0.4765], ["B", 0.8597, 0.5561, 0.6805], ["B", 0.4119, 0.2632, 0.5603], ["Ga", 0.4194, 0.8769, 0.4917], ["O", 0.9281, 0.9956, 0.4917], ["O", 0.6126, 0.9687, 0.5435], ["O", 0.2346, 0.0566, 0.856], ["B", 0.7181, 0.9804, 0.7837], ["Ga", 0.6289, 0.4839, 0.6708], ["O", 0.6773, 0.9916, 0.6091], ["Ga", 0.6318, 0.6337, 0.9065], ["B", 0.2744, 0.4041, 0.5852], ["B", 0.7505, 0.0173, 0.9251], ["O", 0.376, 0.8034, 0.964], ["O", 0.0062, 0.4805, 0.5536], ["O", 0.9916, 0.9261, 0.6844], ["Ga", 0.5326, 0.3959, 0.7427], ["B", 0.5517, 0.3466, 0.8211], ["O", 0.9009, 0.7879, 0.7552], ["O", 0.986, 0.5216, 0.7836], ["O", 0.8776, 0.8747, 0.4392], ["O", 0.6556, 0.1947, 0.6252], ["N", 0.0491, 0.6812, 0.5458], ["N", 0.41, 0.0738, 0.8135], ["O", 0.0896, 0.1444, 0.9953], ["O", 0.0616, 0.1087, 0.4337], ["O", 0.2155, 0.2997, 0.7684], ["O", 0.3547, 0.8838, 0.6669], ["B", 0.1756, 0.5813, 0.4651], ["B", 0.4701, 0.4503, 0.8838], ["O", 0.9251, 0.3037, 0.4955], ["B", 0.8356, 0.3611, 0.4697], ["O", 0.7851, 0.4629, 0.4892], ["B", 0.0221, 0.0056, 0.5168], ["O", 0.043, 0.3315, 0.8054], ["O", 0.7572, 0.9375, 0.8948], ["N", 0.5366, 0.5051, 0.9151], ["O", 0.1085, 0.4096, 0.6614], ["O", 0.2659, 0.8497, 0.9075], ["O", 0.6638, 0.63, 0.5071], ["Ga", 0.0182, 0.6517, 0.7555], ["B", 0.9871, 0.3429, 0.9408], ["O", 0.8085, 0.289, 0.7469], ["O", 0.7425, 0.8855, 0.4956], ["Ga", 0.9219, 0.3372, 0.5483], ["O", 0.8438, 0.6199, 0.5594], ["B", 0.169, 0.3229, 0.6442], ["B", 0.2634, 0.6336, 0.7088], ["B", 0.2816, 0.8631, 0.6365], ["O", 0.4986, 0.5208, 0.7022], ["Ga", 0.2973, 0.9289, 0.7128], ["O", 0.4103, 0.0837, 0.8874], ["O", 0.1048, 0.7541, 0.794], ["O", 0.1515, 0.6153, 0.9817], ["O", 0.3232, 0.7923, 0.6063], ["O", 0.9832, 0.4225, 0.911], ["B", 0.1923, 0.1503, 0.6854], ["O", 0.0711, 0.5471, 0.4512], ["N", 0.0587, 0.9035, 0.5397], ["O", 0.5333, 0.2517, 0.9479], ["O", 0.3706, 0.6723, 0.7221], ["N", 0.157, 0.8948, 0.6362], ["O", 0.0679, 0.9395, 0.8457], ["B", 0.3455, 0.9974, 0.786], ["O", 0.0487, 0.1732, 0.7599], ["O", 0.8743, 0.7221, 0.8296], ["Ga", 0.9069, 0.8, 0.6982], ["O", 0.5615, 0.7235, 0.6997], ["O", 0.4094, 0.3043, 0.7452], ["B", 0.2807, 0.5522, 0.8996], ["O", 0.1706, 0.2925, 0.4632], ["O", 0.7371, 0.2736, 0.4618], ["B", 0.0963, 0.9502, 0.6687], ["O", 0.3096, 0.3413, 0.5513], ["O", 0.71, 0.8106, 0.5775], ["O", 0.8801, 0.3771, 0.4304], ["O", 0.6343, 0.13, 0.4308], ["O", 0.7669, 0.6331, 0.4473], ["O", 0.2393, 0.628, 0.6679], ["O", 0.7483, 0.8156, 0.6917], ["O", 0.3933, 0.1461, 0.5618], ["O", 0.8144, 0.136, 0.5855], ["B", 0.7876, 0.7702, 0.7703], ["O", 0.0216, 0.7388, 0.893], ["Ga", 0.6672, 0.5678, 0.8002], ["O", 0.3655, 0.1868, 0.4952], ["O", 0.3898, 0.9881, 0.7497], ["O", 0.7304, 0.607, 0.6845], ["O", 0.6158, 0.0347, 0.7952], ["O", 0.9933, 0.2443, 0.5834], ["O", 0.9122, 0.7853, 0.5049], ["N", 0.8024, 0.7196, 0.8989], ["Ga", 0.1659, 0.5678, 0.5405], ["B", 0.1729, 0.974, 0.8322], ["B", 0.4782, 0.6418, 0.7075], ["B", 0.3225, 0.7678, 0.9297], ["B", 0.298, 0.2682, 0.7409], ["O", 0.8084, 0.9902, 0.9585], ["Ga", 0.2862, 0.6459, 0.6158], ["O", 0.3778, 0.8792, 0.439], ["O", 0.4796, 0.7353, 0.5092], ["O", 0.5528, 0.961, 0.4764], ["N", 0.2355, 0.9339, 0.7983], ["B", 0.5329, 0.1145, 0.8057], ["O", 0.7012, 0.6149, 0.8502], ["O", 0.5633, 0.2307, 0.8103], ["Ga", 0.2838, 0.0048, 0.9082], ["O", 0.8856, 0.5474, 0.64], ["O", 0.1438, 0.2078, 0.6554], ["O", 0.6282, 0.1247, 0.9887], ["O", 0.0695, 0.2476, 0.9348], ["B", 0.7405, 0.5682, 0.4782], ["O", 0.6395, 0.4712, 0.6194], ["B", 0.5416, 0.6486, 0.4923], ["O", 0.1687, 0.0308, 0.6915], ["B", 0.8653, 0.892, 0.482], ["B", 0.7829, 0.3654, 0.7183], ["O", 0.3683, 0.3761, 0.4412], ["O", 0.2301, 0.6859, 0.4601], ["O", 0.2284, 0.5081, 0.4961], ["O", 0.1664, 0.5183, 0.9053], ["O", 0.1916, 0.828, 0.7368], ["B", 0.6664, 0.9233, 0.5757], ["O", 0.7155, 0.8585, 0.784], ["O", 0.9902, 0.0508, 0.61], ["O", 0.273, 0.1974, 0.7097], ["B", 0.615, 0.1648, 0.9493], ["B", 0.069, 0.4742, 0.8874], ["B", 0.6503, 0.9819, 0.5036], ["O", 0.7794, 0.3826, 0.5703], ["O", 0.8209, 0.0349, 0.7745], ["Ga", 0.0885, 0.9434, 0.5901], ["B", 0.9348, 0.1432, 0.5927], ["N", 0.958, 0.6366, 0.6994], ["O", 0.5583, 0.6174, 0.9719], ["O", 0.5242, 0.3737, 0.8587], ["Ga", 0.79, 0.5203, 0.5992], ["O", 0.3929, 0.4748, 0.9703], ["B", 0.0273, 0.4511, 0.8119], ["B", 0.7154, 0.1048, 0.6071], ["O", 0.352, 0.4736, 0.8798], ["O", 0.5126, 0.5667, 0.4657], ["B", 0.365, 0.102, 0.5241]]}, "structure_after_r2scan": {"lattice_angstrom": [[11.336, 0.0, 0.0], [0.0, 11.336, 0.0], [0.0, 0.0, 34.199]], "sites_fractional": [["Ga", 0.9754, 0.9883, 0.4125], ["Ga", 0.2478, 0.2649, 0.4144], ["Ga", 0.9876, 0.4817, 0.4101], ["Ga", 0.2697, 0.7695, 0.4149], ["Ga", 0.5151, 0.9974, 0.42], ["Ga", 0.7451, 0.2629, 0.4027], ["Ga", 0.4621, 0.4888, 0.4192], ["Ga", 0.7766, 0.7498, 0.4101], ["As", 0.1226, 0.3708, 0.3693], ["As", 0.3752, 0.1216, 0.3791], ["As", 0.1215, 0.8739, 0.375], ["As", 0.3697, 0.6255, 0.3729], ["As", 0.6087, 0.3915, 0.3727], ["As", 0.864, 0.1196, 0.369], ["As", 0.6252, 0.8666, 0.3752], ["As", 0.8865, 0.623, 0.3678], ["Ga", 0.9967, 0.2435, 0.3306], ["Ga", 0.2496, 0.002, 0.3345], ["Ga", 0.0072, 0.753, 0.3301], ["Ga", 0.2482, 0.5002, 0.3309], ["Ga", 0.4946, 0.2474, 0.3338], ["Ga", 0.7408, 0.9926, 0.3307], ["Ga", 0.4999, 0.7467, 0.3323], ["Ga", 0.7477, 0.5024, 0.3312], ["As", 0.125, 0.125, 0.2901], ["As", 0.375, 0.375, 0.2901], ["As", 0.125, 0.625, 0.2901], ["As", 0.375, 0.875, 0.2901], ["As", 0.625, 0.125, 0.2901], ["As", 0.875, 0.375, 0.2901], ["As", 0.625, 0.625, 0.2901], ["As", 0.875, 0.875, 0.2901], ["Ga", 0.0, 0.0, 0.2486], ["Ga", 0.25, 0.25, 0.2486], ["Ga", 0.0, 0.5, 0.2486], ["Ga", 0.25, 0.75, 0.2486], ["Ga", 0.5, 0.0, 0.2486], ["Ga", 0.75, 0.25, 0.2486], ["Ga", 0.5, 0.5, 0.2486], ["Ga", 0.75, 0.75, 0.2486], ["As", 0.125, 0.375, 0.2072], ["As", 0.375, 0.125, 0.2072], ["As", 0.125, 0.875, 0.2072], ["As", 0.375, 0.625, 0.2072], ["As", 0.625, 0.375, 0.2072], ["As", 0.875, 0.125, 0.2072], ["As", 0.625, 0.875, 0.2072], ["As", 0.875, 0.625, 0.2072], ["Ga", 0.0, 0.25, 0.1657], ["Ga", 0.25, 0.0, 0.1657], ["Ga", 0.0, 0.75, 0.1657], ["Ga", 0.25, 0.5, 0.1657], ["Ga", 0.5, 0.25, 0.1657], ["Ga", 0.75, 0.0, 0.1657], ["Ga", 0.5, 0.75, 0.1657], ["Ga", 0.75, 0.5, 0.1657], ["As", 0.125, 0.125, 0.1243], ["As", 0.375, 0.375, 0.1243], ["As", 0.125, 0.625, 0.1243], ["As", 0.375, 0.875, 0.1243], ["As", 0.625, 0.125, 0.1243], ["As", 0.875, 0.375, 0.1243], ["As", 0.625, 0.625, 0.1243], ["As", 0.875, 0.875, 0.1243], ["Ga", 0.0015, 0.9958, 0.0834], ["Ga", 0.2514, 0.251, 0.0841], ["Ga", 0.0062, 0.497, 0.084], ["Ga", 0.2441, 0.7579, 0.0837], ["Ga", 0.5024, 0.9958, 0.0814], ["Ga", 0.7432, 0.255, 0.0845], ["Ga", 0.5046, 0.5009, 0.0829], ["Ga", 0.7497, 0.7468, 0.0811], ["As", 0.143, 0.3851, 0.0431], ["As", 0.3755, 0.1305, 0.0398], ["As", 0.1159, 0.8688, 0.0365], ["As", 0.3778, 0.6355, 0.0479], ["As", 0.6366, 0.3836, 0.0371], ["As", 0.8694, 0.1254, 0.0477], ["As", 0.6248, 0.8698, 0.0373], ["As", 0.8861, 0.6186, 0.0403], ["Ga", 0.993, 0.2622, 0.0145], ["Ga", 0.217, 0.0311, 0.0052], ["Ga", 0.032, 0.7024, 0.9945], ["Ga", 0.265, 0.5276, 0.0014], ["Ga", 0.5109, 0.2505, 0.0003], ["Ga", 0.7427, 0.0188, 0.0038], ["Ga", 0.4847, 0.7457, 0.9994], ["Ga", 0.8198, 0.454, 0.0003], ["B", 0.1622, 0.8274, 0.7751], ["B", 0.6689, 0.7174, 0.6908], ["O", 0.1731, 0.5628, 0.7317], ["O", 0.6016, 0.7941, 0.911], ["O", 0.8433, 0.4377, 0.7029], ["O", 0.7035, 0.6756, 0.767], ["O", 0.2178, 0.0881, 0.9462], ["B", 0.6823, 0.1575, 0.4624], ["Ga", 0.7488, 0.7486, 0.5295], ["B", 0.1299, 0.1713, 0.9547], ["B", 0.3572, 0.07, 0.8467], ["N", 0.5577, 0.4457, 0.7912], ["O", 0.6678, 0.108, 0.9176], ["Ga", 0.6295, 0.3161, 0.5917], ["O", 0.0724, 0.1007, 0.5175], ["Ga", 0.2953, 0.3404, 0.4894], ["O", 0.6465, 0.3663, 0.7099], ["B", 0.9169, 0.7292, 0.9181], ["B", 0.4922, 0.5268, 0.9559], ["O", 0.9184, 0.7252, 0.9573], ["Ga", 0.0741, 0.5373, 0.6872], ["O", 0.0391, 0.53, 0.8502], ["Ga", 0.0055, 0.7879, 0.8438], ["B", 0.949, 0.5871, 0.5514], ["N", 0.2353, 0.5139, 0.5851], ["O", 0.6984, 0.093, 0.4943], ["B", 0.7126, 0.8235, 0.9015], ["O", 0.4921, 0.3294, 0.5662], ["O", 0.2431, 0.3227, 0.6202], ["N", 0.9255, 0.355, 0.9733], ["O", 0.3487, 0.6593, 0.9156], ["Ga", 0.8874, 0.1771, 0.768], ["O", 0.3388, 0.9849, 0.5162], ["B", 0.104, 0.2883, 0.7838], ["B", 0.7875, 0.683, 0.8577], ["B", 0.0052, 0.7821, 0.527], ["Ga", 0.0418, 0.1941, 0.475], ["B", 0.8464, 0.5529, 0.6831], ["B", 0.3979, 0.2608, 0.5604], ["Ga", 0.4173, 0.8755, 0.4883], ["O", 0.9285, 0.9851, 0.4864], ["O", 0.6045, 0.9661, 0.5392], ["O", 0.2336, 0.0466, 0.8534], ["B", 0.7117, 0.9986, 0.7836], ["Ga", 0.6191, 0.4792, 0.6722], ["O", 0.6464, 0.9881, 0.6066], ["Ga", 0.6374, 0.6351, 0.9183], ["B", 0.255, 0.391, 0.5876], ["B", 0.7416, 0.0125, 0.9228], ["O", 0.3816, 0.8122, 0.9642], ["O", 0.9913, 0.4724, 0.5525], ["O", 0.9769, 0.9197, 0.6813], ["Ga", 0.5099, 0.3976, 0.7426], ["B", 0.5376, 0.3545, 0.8207], ["O", 0.8732, 0.7927, 0.7546], ["O", 0.9627, 0.5203, 0.7854], ["O", 0.8711, 0.865, 0.436], ["O", 0.6242, 0.1917, 0.6245], ["N", 0.0388, 0.6715, 0.5438], ["N", 0.4032, 0.0589, 0.8083], ["O", 0.0926, 0.1458, 0.992], ["O", 0.0597, 0.111, 0.4308], ["O", 0.2178, 0.314, 0.7722], ["O", 0.3351, 0.8621, 0.6636], ["B", 0.1728, 0.577, 0.4644], ["B", 0.4902, 0.4508, 0.886], ["O", 0.9172, 0.2978, 0.4936], ["B", 0.8304, 0.3567, 0.4673], ["O", 0.7819, 0.4596, 0.487], ["B", 0.0188, 0.9961, 0.5131], ["O", 0.0564, 0.3545, 0.8135], ["O", 0.7526, 0.9326, 0.8919], ["N", 0.5509, 0.4966, 0.9196], ["O", 0.0938, 0.3982, 0.6648], ["O", 0.2774, 0.8529, 0.906], ["O", 0.6615, 0.6279, 0.504], ["Ga", 0.9803, 0.6571, 0.7596], ["B", 0.004, 0.3566, 0.9404], ["O", 0.793, 0.2886, 0.7504], ["O", 0.7385, 0.8802, 0.493], ["Ga", 0.9033, 0.3321, 0.5463], ["O", 0.8336, 0.6169, 0.5604], ["B", 0.1598, 0.3117, 0.6495], ["B", 0.2521, 0.6214, 0.7098], ["B", 0.2594, 0.8524, 0.6332], ["O", 0.4862, 0.5219, 0.7009], ["Ga", 0.2873, 0.8987, 0.7115], ["O", 0.4132, 0.0827, 0.8811], ["O", 0.0818, 0.7506, 0.7939], ["O", 0.153, 0.6145, 0.978], ["O", 0.2902, 0.7777, 0.6025], ["O", 0.002, 0.4401, 0.9114], ["B", 0.1825, 0.132, 0.693], ["O", 0.0668, 0.544, 0.4511], ["N", 0.0529, 0.894, 0.5363], ["O", 0.5198, 0.2406, 0.946], ["O", 0.3584, 0.672, 0.7205], ["N", 0.1404, 0.8992, 0.633], ["O", 0.0613, 0.9374, 0.8444], ["B", 0.3395, 0.9762, 0.7829], ["O", 0.0421, 0.1965, 0.768], ["O", 0.8586, 0.7289, 0.8304], ["Ga", 0.8932, 0.7967, 0.6975], ["O", 0.5479, 0.7242, 0.6966], ["O", 0.3883, 0.3099, 0.7302], ["B", 0.3022, 0.561, 0.8981], ["O", 0.1639, 0.2922, 0.4619], ["O", 0.7303, 0.2717, 0.459], ["B", 0.0843, 0.9435, 0.6678], ["O", 0.291, 0.3312, 0.5531], ["O", 0.7005, 0.8109, 0.5748], ["O", 0.8763, 0.3726, 0.428], ["O", 0.6311, 0.1277, 0.4272], ["O", 0.7525, 0.6201, 0.4419], ["O", 0.2185, 0.6227, 0.6696], ["O", 0.7368, 0.8113, 0.6874], ["O", 0.3879, 0.1423, 0.5593], ["O", 0.7791, 0.1377, 0.5834], ["B", 0.7592, 0.7839, 0.7702], ["O", 0.0113, 0.7439, 0.8948], ["Ga", 0.6462, 0.5744, 0.8015], ["O", 0.3598, 0.1886, 0.493], ["O", 0.3855, 0.9543, 0.7473], ["O", 0.7176, 0.6026, 0.6875], ["O", 0.6196, 0.0747, 0.7899], ["O", 0.9675, 0.2264, 0.5788], ["O", 0.9056, 0.7758, 0.502], ["N", 0.7931, 0.7135, 0.9001], ["Ga", 0.1532, 0.5542, 0.5404], ["B", 0.1684, 0.9645, 0.8309], ["B", 0.466, 0.6424, 0.7058], ["B", 0.3348, 0.7741, 0.9294], ["B", 0.2845, 0.2667, 0.7425], ["O", 0.8009, 0.9849, 0.9556], ["Ga", 0.2586, 0.6336, 0.6174], ["O", 0.3751, 0.8765, 0.4353], ["O", 0.478, 0.7342, 0.5052], ["O", 0.5511, 0.957, 0.4722], ["N", 0.227, 0.9192, 0.7966], ["B", 0.5156, 0.1221, 0.8016], ["O", 0.6914, 0.6124, 0.8501], ["O", 0.5125, 0.2423, 0.8082], ["Ga", 0.2924, 0.0088, 0.9071], ["O", 0.8716, 0.5453, 0.6424], ["O", 0.144, 0.197, 0.6629], ["O", 0.6276, 0.1254, 0.9868], ["O", 0.0897, 0.2642, 0.934], ["B", 0.7342, 0.5631, 0.4752], ["O", 0.6297, 0.4678, 0.6207], ["B", 0.5382, 0.6447, 0.4897], ["O", 0.1593, 0.0111, 0.6935], ["B", 0.8604, 0.8825, 0.4786], ["B", 0.7681, 0.3643, 0.7215], ["O", 0.3605, 0.3746, 0.4386], ["O", 0.2309, 0.678, 0.4574], ["O", 0.2246, 0.5039, 0.4959], ["O", 0.1857, 0.5344, 0.8995], ["O", 0.1727, 0.8096, 0.7362], ["B", 0.6508, 0.9208, 0.5728], ["O", 0.693, 0.8786, 0.7822], ["O", 0.9488, 0.0308, 0.6028], ["O", 0.2456, 0.1671, 0.7239], ["B", 0.6062, 0.1583, 0.9476], ["B", 0.0791, 0.4983, 0.8871], ["B", 0.647, 0.9776, 0.4999], ["O", 0.7644, 0.3821, 0.57], ["O", 0.8241, 0.0396, 0.7787], ["Ga", 0.0663, 0.9371, 0.5873], ["B", 0.9009, 0.1307, 0.5883], ["N", 0.9449, 0.6323, 0.7025], ["O", 0.5603, 0.6212, 0.9729], ["O", 0.5471, 0.381, 0.8593], ["Ga", 0.781, 0.5164, 0.6003], ["O", 0.3948, 0.4741, 0.9712], ["B", 0.0206, 0.4704, 0.8158], ["B", 0.6825, 0.1019, 0.606], ["O", 0.3743, 0.4812, 0.879], ["O", 0.5089, 0.5595, 0.4644], ["B", 0.3604, 0.1015, 0.5213]]}, "definitions": "The barrier for holes is the channel's valence edge less the insulator's, and that for electrons is the insulator's conduction edge less the channel's. By our own rule, the glass's valence edge passes over one filled level for every 20 anions, which in oxides usually puts it 0.2 to 0.7 eV under the highest, and with nitrogen can put it further. Its conduction edge passes over up to as many empty levels that are spread over fewer than ten atoms.", "run_times": ["r²SCAN and HSE06 on the channel's crystal in our DFT code (8 atoms): 46 s on 16 vCPUs (Intel Xeon).", "melt, quench and vibrations of the glass with PET-MAD, 6 runs (131 atoms): 2,959 to 3,102 s each on 4 vCPUs (AMD EPYC).", "r²SCAN relaxation of the glass in our DFT code, 6 runs (131 atoms): 230 to 887 s each on 16 vCPUs (AMD EPYC, Intel Xeon).", "levels of the glass in our DFT code, once with HSE06 and twice with dielectric-dependent PBE0, 6 runs (131 atoms): 366 to 806 s each on 16 vCPUs (AMD EPYC, Intel Xeon).", "melt and quench of the insulator on the channel with PET-MAD, 10 runs (267 atoms): 1,077 to 2,590 s each on 16 vCPUs (AMD EPYC).", "r²SCAN relaxation of the stack in our DFT code, 10 runs (267 atoms): 258 to 478 s each on 16 vCPUs (AMD EPYC, Intel Xeon)."]}